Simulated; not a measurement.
{"formula": "CaCuP2O7", "space_group": "P2_1/c", "property": "effective masses", "method": {"name": "r²SCAN without spin–orbit coupling or phonons, as the bare bands' conductivity masses, averaged over each edge's carriers at 300 K", "program": "The DFT code and BoltzTraP2 26.3.1", "known_error": "We have no test on magnets or on bands as narrow as its electrons' and holes', whose masses depend strongly on the functional, and whose real carriers often hop as small polarons."}, "notes": ["A carrier's mass is the harmonic mean over directions.", "The distance to the next band is the least at one k-point, among the states within 0.1 eV of the edge.", "The moments are held in their order, which a real crystal may have lost at 300 K. Another order, even of nearly the same energy, can halve or double a heavy mass.", "Values are capped at 50 mₑ. A heavier mass is only rough, and the interpolation's noise can make it far too light.", "Coordinates of k are in the reciprocal axes of the conventional cell.", "The remaining notes are on the crystal's structure and ground state.", "r²SCAN can choose the wrong magnetic order, or give one to a crystal that really has none."], "caution": "Some of these results are doubtful; see the notes after them.", "values": {"electron_mass_mₑ": "over 50", "electron_masses_by_direction_mₑ": {"at 2° from a": "over 50", "along b": "over 50", "at 2° from the normal to the ab plane": "over 50"}, "electron_density_of_states_mass_mₑ": 23, "effective_density_of_conduction_states_at_300_K_per_cm3": 2.8e+21, "conduction_bottom_at": "zone-boundary point k = (0.5, 0, −0.5)", "distance_to_the_next_conduction_band_of_its_spin_eV": 0.02, "hole_mass_mₑ": 6.0, "hole_masses_by_direction_mₑ": {"along a": 2.0, "along b": "over 50", "normal to the ab plane": "over 50"}, "hole_density_of_states_mass_mₑ": 9.1, "effective_density_of_valence_states_at_300_K_per_cm3": 6.8e+20, "valence_top_at": "zone-boundary point k = (0.5, 0.5, 0)", "distance_to_the_next_valence_band_of_its_spin_eV": 0.02}, "structure": {"cell": {"a": 5.233, "b": 8.035, "c": 13.256, "beta": 111.72}, "sites": [["Ca", "4e", 0.0126, 0.1786, 0.2242], ["Cu", "4e", 0.3163, 0.64, 0.6109], ["P", "4e", 0.3265, 0.2011, 0.0148], ["P", "4e", 0.4108, 0.0277, 0.6643], ["O", "4e", 0.1158, 0.1851, 0.9018], ["O", "4e", 0.1782, 0.0434, 0.7054], ["O", "4e", 0.2517, 0.1021, 0.0995], ["O", "4e", 0.3108, 0.1059, 0.5455], ["O", "4e", 0.3303, 0.6229, 0.7657], ["O", "4e", 0.3738, 0.6653, 0.4716], ["O", "4e", 0.498, 0.6496, 0.1547]], "relaxed_in": "r²SCAN", "starting_structure": "a measured one from the Crystallography Open Database"}, "ground_state": {"method": "r²SCAN", "program": "dft", "energy_above_hull_meV_per_atom": 0, "magnetic_order": "antiferromagnetic"}, "notes_on_the_results": {"notes": ["The conduction band comes within 0.02 eV of its bottom at the zone-boundary point k = (0.5, 0.5, −0.5) too.", "Electrons, whose edge lies at the zone-boundary point k = (0.5, 0, −0.5): 79 mₑ at 2° from a, 850 along b and 950 at 2° from the normal to the ab plane, with a harmonic mean of 200. Their band comes within 0.02 eV of that edge at the zone-boundary point k = (0.5, 0.5, −0.5), where the gap counts as direct. Their density-of-states mass, with all bands and valleys, is 23.2 mₑ. At the edge's own wavevector, the next band of its spin lies 0.03 eV higher. Among the states within 0.1 eV of the edge, that vertical distance falls to about 0.02 eV.", "The valence band comes within 0.02 eV of its top at the zone-boundary point k = (0.5, 0.5, −0.5) too.", "Holes, whose edge lies at the zone-boundary point k = (0.5, 0.5, 0): 2.03 mₑ along a, 370 along b and 4000 normal to the ab plane, with a harmonic mean of 6.05. Their band comes within 0.02 eV of that edge at the zone-boundary point k = (0.5, 0.5, −0.5), where the gap counts as direct. Their density-of-states mass, with all bands and valleys, is 9.06 mₑ. At the edge's own wavevector, the next band of its spin lies 0.04 eV lower. Among the states within 0.1 eV of the edge, that vertical distance falls to about 0.02 eV.", "The gap of these bands, 1.57 eV, is well under HSE06's, 4.30, but HSE06 can overstate the gaps of such compounds, so either may be the nearer.", "The remaining notes are on the crystal's structure and ground state.", "Learned potentials relaxed some other structures of this formula and put them higher, and DFT didn't calculate them, so one may still be lower.", "Without a U, the gap in r²SCAN of a compound with moments on an open d shell can be several times too narrow."]}, "run_times": {"this_property": ["r²SCAN single point with band energies, 6 runs (44 atoms, 72 k-points, spin-polarised): from 75 s (bands at 58 k-points) to 2.9 min (bands at 160 k-points) on 16 vCPUs (AMD EPYC), summing to 15 min.", "BoltzTraP2, band interpolation and Boltzmann transport (44 atoms, 10 bands, 224 irreducible k-points): 4 s on 4 vCPUs (AMD EPYC).", "Together these used 4.0 vCPU-hours."]}}